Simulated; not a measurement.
{"formula": "Ag3RuBr2F6", "space_group": "C2/m", "property": "magnetocrystalline anisotropy and orbital moments", "method": {"name": "r²SCAN with spin–orbit coupling, in the projected form, by second variation", "program": "dft", "known_error": "On insulators with first-row d³ or high-spin d⁵ ions in our tests, it missed the measured anisotropy by up to 0.35 meV per magnetic atom. On eight of those in the DFT code, second variation missed by up to 0.13 meV, which was half of that crystal's measured value, and gave the wrong sign for one with a tiny anisotropy. r²SCAN has no unique form for spins that can tilt. On 60 random magnets with small cells, in the DFT code but with older PAW data and coarser k-meshes, the spin–orbit part in its multicollinear form, which we trust less, differed from the projected form's by a median of 21%, and had the other sign for 6. In the projected form, second variation came within 10% of self-consistent runs for 56 of the 58 of those that had both."}, "notes": ["With 4d and 5d ions we have set three insulators against measurements, whose sizes are uncertain by a factor of two or three. For SrRu₂O₆ and NaOsO₃ r²SCAN gave the measured easy axis, but a smaller size, by up to about five times, or fifteen with canting left out. For (NH₄)₂ReF₆, with rubidium standing in for its ammonium, it gave about twice the size that a powder's susceptibility suggests, and the other sign.", "The anisotropy is for 0 K, and includes the dipolar energy. We haven't tested the orbital moments against measurements.", "An element's sites are numbered as they come in the structure.", "The remaining notes are on the crystal's structure and ground state.", "r²SCAN can choose the wrong magnetic order, or give one to a crystal that really has none."], "caution": "Some of these results are doubtful; see the notes after them.", "structure": {"cell": {"a": 13.509, "b": 6.873, "c": 4.706, "beta": 90.43}, "sites": [["Ag", "2a", 0, 0, 0], ["Ag", "4f", 0.25, 0.25, 0.5], ["Ru", "2d", 0, 0.5, 0.5], ["Br", "4i", 0.1883, 0, 0.1316], ["F", "4i", 0.3857, 0, 0.725], ["F", "8j", 0.0599, 0.3037, 0.721]], "relaxed_in": "r²SCAN", "starting_structure": "a calculated one from the Alexandria database"}, "values": {"anisotropy_constant_MJ_per_m3": 0.24, "anisotropy_energy_meV_per_magnetic_atom": 0.33, "easy_axis": "[−0.13 0 1]", "hard_axis": "[0.89 0 1]", "direction_is_clear_of_the_known_error": false, "orbital_moments_μB": {"spins along [−0.13 0 1]": {"Ru": -0.015, "F1": 0.002, "F2": 0.006}, "spins along b": {"Ru": -0.004, "F1": 0.006, "F2": 0.003}}}, "ground_state": {"method": "r²SCAN", "program": "dft", "energy_above_hull_meV_per_atom": 0, "magnetic_order": "antiferromagnetic"}, "notes_on_the_results": {"notes": ["In the calculated order, spins are opposed in all of the Ru–Ru pairs at 4.71 Å. The real crystal's pattern can be another.", "Spin–orbit coupling is added to the collinear state by second variation. In r²SCAN the spin moments within atomic spheres are Ru ±1.53, F1 ±0.11, F2 ±0.11 μB. Without spin–orbit coupling, and on a rough k-mesh, the gap is about 0.4 eV.", "The easiest direction comes out as [−0.13 0 1]. Spins along b cost 0.333 meV per magnetic atom more, and along [0.89 0 1], the hardest, 0.556. The barrier between the first two is K = 0.244 MJ/m³, to within about 0.001 from the k-points and their smearing. In our tests on insulators semilocal functionals have missed by as much as this K, so which direction is easiest is in some doubt.", "In meV per magnetic atom, the energy along b less that along [−0.13 0 1] is made of +0.343 from spin–orbit coupling in second variation and −0.011 from the dipolar fields between the atoms (without a sample's shape). Half the change in each element's spin–orbit energy is Ag −0.436, Ru +0.436, Br +0.334, F +0.009. That splits what two elements cause together equally between them, and would add up to the first part if second order were exact.", "Orbital moments are means over a site's atoms, projected on orthogonalised (Löwdin) atomic orbitals, in second variation, and positive where parallel to the atom's spin.", "The dipolar part is summed over the spin density of the run without spin–orbit coupling. It leaves out each atom's field on itself, taking an atom to be all the points that lie nearest to it. With touching spheres as the atoms, it would be −0.009 meV per magnetic atom, in place of −0.011.", "In its projected form, r²SCAN sees the spin density only along the direction that is being tested, so a tilt of the spins away from that direction has no exchange field.", "The finest k-mesh has 288 points, with a smearing of 0.05 eV. The directions are compared by their free energies at that smearing. The PAW data and the cutoff, of 627 eV, are the defaults of the DFT code.", "The remaining notes are on the crystal's structure and ground state.", "Without a U, the gap in r²SCAN of a compound with moments on an open d shell can be several times too narrow.", "The ground state leaves out spin–orbit coupling, which is strong on Ru, and can change or remove the moments, and with them the order and any gap."]}, "run_times": {"this_property": ["r²SCAN single point (24 atoms, 36 k-points, spin-polarised): 64 s on 8 vCPUs (Intel Xeon).", "NumPy and SciPy, dipolar sum over the spin density: 32 s on 8 vCPUs (Intel Xeon).", "r²SCAN single point with force-theorem magnetic anisotropy, continued from the converged state, 2 runs (24 atoms, 36 k-points, spin-polarised): 2.7 min and 7.7 min (288-point k-mesh for the non-self-consistent bands) on 8 vCPUs (Intel Xeon).", "Together these used 96 vCPU-minutes."]}}